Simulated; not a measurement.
{"formula": "Co3SiH", "space_group": "Pm-3m", "property": "relaxed structure and formation energy", "method": {"name": "r²SCAN", "program": "dft", "known_error": "On magnetic metals in our tests, it missed measured formation enthalpies by 0.08 eV per atom and volumes by 2% on average. Its competing phases and elements may have used any of our builds. Put on one zero, their energies agreed within 0.13 meV per atom in nine of ten, but about one magnetic run in fifty ended in another state."}, "notes": ["A learned potential took the relaxation's first steps, and DFT finished it. No distortion of lower symmetry was looked for, except any that an order of spins or orbitals brings, so the crystal may be unstable against one.", "The hull is built from a list of measured and predicted phases of these elements, in the same method. Most of those were relaxed by a learned potential and then loosely by DFT, which in a few left the potential's cell as it was.", "In our tests the cohesive energies of 22 transition metals missed by 0.4 eV per atom on average, and a compound carries its elements' errors in proportion.", "The states at the Fermi level are averaged over about 0.1 eV.", "The formation energy leaves out zero-point energy, which matters with so much hydrogen."], "caution": "Some of these results are doubtful; see the notes after them.", "structure": {"cell": {"a": 3.499}, "sites": [["Co", "3c", 0, 0.5, 0.5], ["Si", "1a", 0, 0, 0], ["H", "1b", 0.5, 0.5, 0.5]], "relaxed_in": "r²SCAN", "before_relaxation": {"source": "a calculated one from the Open Quantum Materials Database", "space_group": "Pm-3m", "cell": {"a": 3.517}, "sites": [["Co", "3c", 0, 0.5, 0.5], ["Si", "1a", 0, 0, 0], ["H", "1b", 0.5, 0.5, 0.5]]}}, "values": {"formation_energy_eV_per_atom": -0.116, "energy_above_hull_meV_per_atom": 77, "cohesive_energy_eV_per_atom": 4.35, "band_gap_eV": 0.0, "states_at_fermi_level_per_eV_per_atom": 0.29, "unenhanced_sommerfeld_coefficient_mJ_per_K2_per_mol_of_atoms": 0.69, "density_g_per_cm3": 7.98, "volume_Å3_per_atom": 8.57, "magnetic_order": "antiferromagnetic", "kind_of_order_is_decided_in_this_method": true, "net_moment_μB_per_formula_unit": 0.0, "dimensions_of_bonding": 3, "is_polar": false, "nearest_neighbours_Å": {"Co–H": 1.75, "Co–Si": 2.47}, "neighbours": {"Co": "2 H at 1.75 Å (180° apart), 8 Co at 2.47 Å and 4 Si at 2.47 Å", "Si": "12 Co at 2.47 Å [cuboctahedron]", "H": "6 Co at 1.75 Å [HCo₆ octahedron]"}, "shortest_distances_of_other_pairs_Å": {"Si–Si": 3.5}, "lowest_mixture_of_other_formulas": [{"formula": "Co3Si", "space_group": "Fm-3m", "share_of_atoms": 0.8, "formation_energy_eV_per_atom": -0.24, "structure_is_by_analogy": true}, {"formula": "H2", "share_of_atoms": 0.2}], "energy_above_that_mixture_meV_per_atom": 77}, "notes_on_the_results": {"notes": ["The formation energy is relative to ferromagnetic fcc Co (lower in r²SCAN than its usual form), diamond Si and H₂ molecules.", "Another structure of this formula, one from OQMD in space group I4/mcm, lies 32 meV per atom below the crystal. That structure has a formation energy of −0.147 eV per atom and 8.7 Å³ per atom, and is listed with 10 atoms in its primitive cell. On its own mesh of k-points, that structure's gap is zero in r²SCAN (a full calculation may find another magnetic order, and a gap that differs by about 1 eV).", "DFT often gives a metal weak moments that the real one lacks, so this one's may not be real.", "In its magnetic order, a distortion strains the crystal by up to 1.0%, which is averaged out in the structure that is given. Before that averaging, 2/3 of Co has 2 H at 1.74 Å and 1/3 has 2 H at 1.77 Å.", "Its electrons could fill whole bands, but these overlap the next by at least 0.84 eV."]}, "run_times": {"relaxation_and_ground_state": ["The learned potential PET-OMat, first guess at the structure, which DFT may not use (5 atoms): 10 s on 4 vCPUs (AMD EPYC).", "r²SCAN single point, 12 runs: from 4 s (5 atoms, 686 k-points, light settings) to 36 s (10 atoms, 1,024 k-points, spin-polarised) on 4 vCPUs (Intel Xeon), summing to 2.6 min.", "r²SCAN relaxation, 4 runs (5 atoms, 864 k-points, spin-polarised): from 10 s (4 steps) to 22 s (5 steps) on 4 vCPUs (Intel Xeon), summing to 69 s.", "r²SCAN relaxation (10 atoms, 432 k-points, spin-polarised, 7 steps): 19 s on 16 vCPUs (Intel Xeon).", "r²SCAN single point with band energies (10 atoms, 1,024 k-points, bands at 242 k-points, spin-polarised): 22 s on 16 vCPUs (Intel Xeon).", "Together these used 27 vCPU-minutes."]}}